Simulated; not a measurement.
{"subject": "Segregation of O to the coincidence interface of Rh(111) with β-Si3N4(0001)", "series": ["Guests at the coincidence interface of Rh(111) with β-Si3N4(0001), in which the guest changes", "O at the interfaces of Rh (fcc), in which the other material or the faces that meet changes"], "method": "Plane-wave PAW r²SCAN, at a cutoff of 540 eV, with no spin–orbit coupling, zero-point energy or entropy. The periodic cell has 293 sites and one guest for every 1.56 nm² of the interface, 13.4 Å from its images. Its size is fixed, and its second interface, whose atoms are held, is 10.7 Å away across the Rh. The learned potential PET-MAD proposed forms at the interface from 84 starts. r²SCAN relaxed 7 of those forms, mostly the likeliest to be lowest. The perfect crystal, in a cell of 108 sites, was searched likewise. The starts had the guest both on sites and in holes, and an atom that it replaces goes to the perfect crystal. A guest beside a vacancy wasn't tried, and a large one may lie lower there. Nor was it tried on the sites of the Si3N4 or inside that, where it may lie lower. Relaxations ran to 0.015 eV/Å, looser than the program's default, on 2 k-points with a Gaussian smearing of 0.25 eV. Each energy is a single point on 19 k-points, at a smearing of 0.15 eV, with a search for lower electronic states, extrapolated to no smearing. In those the program solves a few k-points and interpolates to the rest, which isn't its default, and the search's trials take a coarser mesh. The other cells' meshes are about as dense. The other methods are such single points on r²SCAN's lowest structures, scaled to their own volume of Rh: PBEsol (510 eV, lengths × 0.9943) and RPBE (510 eV, lengths × 1.0142). Neighbours are an element's atoms up to 1.25 times as far as its nearest. A segregation energy is a form's energy less that of the guest's lowest form in the perfect crystal, so a negative one means that the interface binds it. Whether the guest would dissolve or precipitate isn't tested.", "known_errors": "In our tests on 6 cases at interfaces, twice the area moved the lowest segregation energy by 0.04 eV on average (8% of the mean size, and at most 0.11 eV), and the change in the work of separation by 0.07 eV on average (8% of the mean size, and at most 0.18 eV). Harder searches on other potentials found a form over 0.05 eV lower, in the bulk or at the interface, in none of 20 random cases, and on the faces in 4 of 20. None of those tests had a compound wire or SiO2. ", "lab_check": "Too few measurements could be compared to pass or fail our segregation energies at interfaces. Against the only one, a loosely measured enthalpy at Al's interface with Al₂O₃, r²SCAN bound the guest too weakly, by 57% of the measured size.", "clean_interface": {"method": "r²SCAN", "surface_cells_of_wire_and_partner": [25, 3], "angle_between_their_shortest_lattice_vectors_deg": 30.0, "wire_strain_percent": 0, "partner_principal_strains_percent": [2.0, 2.0], "wire_thickness_A": 10.7, "partner_thickness_A": 12.0, "wire_atoms_in_a_full_layer": 25, "wire_atoms_added_at_the_interface": 0, "wires_outer_layers": [{"atoms": 25, "spacing_from_the_partners_first_layer_A": 1.95}], "pairs_across_the_interface": {"Rh-N": {"shortest_A": 2.08, "within_2.56_A": {"pairs_per_nm2": 11.5, "mean_A": 2.2}}, "Rh-Si": {"shortest_A": 2.26, "within_3.04_A": {"pairs_per_nm2": 19.2, "mean_A": 2.67}}}, "work_of_separation_J_m2": 2.5, "work_of_parting_one_layer_within_the_wire_J_m2": 3.88, "found_by": "learned potentials' searches over translations and the number of the wire's atoms, with the lowest forms relaxed in r²SCAN. The orientation and termination were chosen, and the interface was kept sharp."}, "in_the_perfect_crystal": [{"form": "interstitial", "r²SCAN": {"nearest_site_of_the_clean_cell_A": 1.64, "guest_to_neighbours_A": {"Rh": [1.91, 1.91, 1.91, 1.91]}, "guest_Voronoi_volume_A3": 10.2, "largest_move_of_the_host_A": 0.26, "guest_Bader_charge_e": -0.87}}, {"form": "in place of Rh", "r²SCAN": {"site_without_the_guest": {"neighbours": "12 Rh at a mean 2.69 Å", "Voronoi_volume_A3": 13.7}, "guest_off_that_site_A": 1.05, "guest_to_neighbours_A": {"Rh": [1.97, 1.97, 1.97]}, "guest_Voronoi_volume_A3": 12.9, "largest_move_of_the_host_A": 0.07, "guest_Bader_charge_e": -0.8, "above_the_lowest_eV": 0.29}}], "at_the_interface": [{"form": "off its site, 0.3 Å from the plane, with one Rh site left empty 1.7 Å away", "such_places_per_nm2": 1.92, "r²SCAN": {"site_without_the_guest": {"neighbours": "1 N at a mean 2.18 Å, 1 Si at a mean 2.34 Å and 9 Rh at a mean 2.71 Å", "Voronoi_volume_A3": 13.1}, "guest_off_that_site_A": 1.71, "guest_to_neighbours_A": {"Si": [1.61], "Rh": [1.97, 2.02]}, "guest_Voronoi_volume_A3": 13.0, "largest_move_of_the_host_A": 0.45, "guest_Bader_charge_e": -1.34, "segregation_energy_eV": -2.76}}, {"form": "interstitial, on the plane", "such_places_per_nm2": 1.92, "r²SCAN": {"nearest_site_of_the_clean_cell_A": 1.32, "guest_to_neighbours_A": {"Si": [1.63], "Rh": [1.99, 2.05, 2.11]}, "guest_Voronoi_volume_A3": 10.5, "largest_move_of_the_host_A": 0.32, "guest_Bader_charge_e": -1.3, "segregation_energy_eV": -2.52}}, {"form": "off its site, 0.2 Å from the plane, with one Rh site left empty 1.5 Å away", "such_places_per_nm2": 1.92, "r²SCAN": {"site_without_the_guest": {"neighbours": "1 N at a mean 2.47 Å, 1 Si at a mean 2.49 Å and 9 Rh at a mean 2.71 Å", "Voronoi_volume_A3": 15.0}, "guest_off_that_site_A": 1.53, "guest_to_neighbours_A": {"Si": [1.62], "Rh": [1.97, 2.07]}, "guest_Voronoi_volume_A3": 14.1, "largest_move_of_the_host_A": 0.24, "guest_Bader_charge_e": -1.31, "segregation_energy_eV": -2.39}}, {"form": "in place of Rh, 0.3 Å from the plane", "such_places_per_nm2": 1.92, "r²SCAN": {"site_without_the_guest": {"neighbours": "1 Si at a mean 2.26 Å, 9 Rh at a mean 2.66 Å and 5 N at a mean 3.38 Å", "Voronoi_volume_A3": 13.5}, "guest_off_that_site_A": 1.03, "guest_to_neighbours_A": {"Si": [1.62], "Rh": [2.13, 2.33]}, "guest_Voronoi_volume_A3": 13.3, "largest_move_of_the_host_A": 0.18, "guest_Bader_charge_e": -1.4, "segregation_energy_eV": -2.3}}, {"form": "in place of Rh, on the plane", "such_places_per_nm2": 1.92, "r²SCAN": {"site_without_the_guest": {"neighbours": "2 N at a mean 2.55 Å, 2 Si at a mean 2.60 Å and 9 Rh at a mean 2.74 Å", "Voronoi_volume_A3": 13.5}, "guest_off_that_site_A": 1.18, "guest_to_neighbours_A": {"Si": [1.65], "Rh": [2.01, 2.24]}, "guest_Voronoi_volume_A3": 12.9, "largest_move_of_the_host_A": 0.31, "guest_Bader_charge_e": -1.35, "segregation_energy_eV": -2.29}}, {"form": "off its site, 0.4 Å from the plane, with one Rh site (the tightest) left empty 1.6 Å away", "such_places_per_nm2": 1.92, "r²SCAN": {"site_without_the_guest": {"neighbours": "1 N at a mean 2.08 Å, 1 Si at a mean 2.40 Å and 9 Rh at a mean 2.69 Å", "Voronoi_volume_A3": 12.8}, "guest_off_that_site_A": 1.56, "guest_to_neighbours_A": {"Si": [1.61], "Rh": [2.0, 2.03]}, "guest_Voronoi_volume_A3": 13.0, "largest_move_of_the_host_A": 0.49, "guest_Bader_charge_e": -1.35, "segregation_energy_eV": -2.08}}, {"form": "in place of Rh, 1.2 Å from the plane (the roomiest site)", "such_places_per_nm2": 1.92, "r²SCAN": {"site_without_the_guest": {"neighbours": "9 Rh at a mean 2.67 Å, 2 Si at a mean 3.23 Å and 5 N at a mean 3.43 Å", "Voronoi_volume_A3": 15.2}, "guest_off_that_site_A": 1.32, "guest_to_neighbours_A": {"Rh": [1.94, 1.94, 2.01]}, "guest_Voronoi_volume_A3": 14.7, "largest_move_of_the_host_A": 0.37, "guest_Bader_charge_e": -0.84, "segregation_energy_eV": -1.6}}], "lowest_form": {"segregation_energy_eV": {"r²SCAN": -2.76, "PBEsol": -2.51, "RPBE": -2.62}, "agreement": "The methods agree on the sign. In r²SCAN, PBEsol and RPBE the interface binds the guest. They span 0.25 eV, or 9% of the largest."}, "cohesion": {"method": "The cell is parted between its two materials by 13 Å of vacuum, with a dipole correction, and relaxed. The change in the work of separation is the guest's energy on the faces less that in its lowest form at the interface (Rice and Wang's measure), so a positive one strengthens it and a negative one embrittles it. This is ideal brittle parting, with no plasticity, and it matters only as far as the guest gathers there. r²SCAN relaxed 7 of the potential's forms on the faces. The two materials stay joined at the cell's second interface.", "lab_check": "This sort missed its lab check, of the sign of a guest's effect on adhesion. With the guest in the lowest form that counted on either face, r²SCAN (in some cases r²SCAN+rVV10) had the right sign in 12 of 13 cases where it lowers a measured adhesion, and in 6 of 11 where it raises one (3 of 11 before we found values on oxides' faces unsound, and stopped counting them). With the guest kept on the wire's face those were 9 of 13 and 9 of 11. Most of the measurements are loose, and a bare face can be far more reactive than a real one.", "doubts": ["Some of these results are doubtful; see the notes after them."], "with_the_guest_on_the_face_of_the_wire": {"form": "added, 1.3 Å beyond the outermost plane of the face of Rh", "r²SCAN": {"guest_to_neighbours_A": {"Rh": [1.98, 1.98, 1.99]}, "largest_move_of_the_host_A": 0.09, "guest_Bader_charge_e": -0.79, "change_in_work_function_eV": 0.09, "segregation_energy_eV": -3.2}, "change_in_work_of_separation_eV_per_guest": {"r²SCAN": -0.45, "PBEsol": -1.02, "RPBE": -0.6}, "at_this_coverage": {"r²SCAN": {"J_m2": -0.05, "percent_of_the_clean_work": -1.8}}, "agreement": "The methods agree on the sign. In r²SCAN, PBEsol and RPBE it lowers the work of separation of the interface. They span 0.57 eV, or 56% of the largest."}, "with_the_guest_on_the_face_of_the_other_material": {"form": "added, 0.7 Å beyond the outermost plane of the face of Si3N4", "r²SCAN": {"guest_to_neighbours_A": {"N": [1.6], "Si": [1.64]}, "largest_move_of_the_host_A": 0.25, "guest_Bader_charge_e": -0.94, "change_in_work_function_eV": 0.13, "segregation_energy_eV": -2.01}, "change_in_work_of_separation_eV_per_guest": {"r²SCAN": 0.75, "PBEsol": 0.16, "RPBE": 0.37}, "at_this_coverage": {"r²SCAN": {"J_m2": 0.08, "percent_of_the_clean_work": 3.1}}, "agreement": "The methods agree on the sign. In r²SCAN, PBEsol and RPBE it raises the work of this parting, which isn't the easiest. They span 0.59 eV, or 79% of the largest."}, "notes_on_the_results": {"doubts": ["In r²SCAN, on the faces, the cell without the guest is magnetic, which may be an artefact.", "So its faces are metastable, and the value of a guest that disturbs them is unsure by up to about 0.7 eV.", "The bare Si3N4 is rough and soft. "]}}, "structure": {"about": "The lowest form at the interface, relaxed in r²SCAN, in Å, from the guest outwards. The interface is normal to z.", "cell": [[13.437, 0.0, 0.0], [-6.718, 11.637, 0.0], [0.0, 0.0, 22.73]], "atoms": "O 0.00 0.00 0.00; Si -0.88 0.10 1.35; Rh 1.64 0.70 -0.82; Rh 0.04 -1.85 -0.80; N -1.88 -1.28 1.30; N 0.20 0.03 2.71; N -1.89 1.57 1.23; Rh 0.32 2.94 -0.69; N 2.55 -1.19 1.33; N 0.51 2.85 1.34; Rh 0.14 1.36 -2.88; Rh -2.61 -1.77 -0.58; Rh 2.69 -1.70 -0.71; Si 1.96 -0.21 2.60; Rh -1.25 -0.99 -2.89; Rh 1.43 -0.98 -2.94; Si -1.15 3.20 1.30; Rh -2.46 2.71 -0.68; N 2.67 1.41 2.56; Rh -3.92 0.48 -0.85; Si -3.63 1.24 1.29; Rh -2.53 1.30 -2.91; Si -2.32 -2.22 2.67; Si 1.61 2.81 2.64; Rh 2.94 2.89 -0.72; Si -0.75 0.00 4.16; Rh 4.21 0.49 -0.67; Rh -1.26 -4.03 -0.88; Rh 2.85 1.36 -2.96; Rh 1.37 -4.12 -0.57; Rh 0.15 -3.32 -2.94; Si 3.28 -2.73 1.32; N -1.79 1.43 4.12; N -1.79 -1.42 4.15; Rh -1.18 3.66 -2.81; N 2.43 -1.05 4.10; N -4.02 0.37 2.75; Rh 1.52 3.70 -2.84; N -1.57 -3.81 2.72; Si -1.11 -4.65 1.28; Rh -3.92 -1.04 -2.90; N 0.67 2.84 4.13; Rh 0.09 -0.21 -5.07; N -1.63 3.95 2.77; Rh -2.63 -3.30 -2.90; Rh 4.12 -1.01 -2.89; N 0.61 -4.98 1.23; Rh 2.79 -3.34 -2.78; Si -1.08 3.04 4.15; N 2.72 -3.58 2.72; Rh -1.20 5.18 -0.40; N -4.44 2.74 1.33; Si 4.41 1.66 2.64; N -4.05 -2.44 2.63; Rh 1.54 5.24 -0.60; Si -3.53 1.24 4.16; N 0.24 -0.02 5.59; Rh -1.21 2.12 -5.06; Rh -5.31 -1.83 -0.56; N 2.62 4.25 2.72; Rh -3.92 -4.10 -0.59; Rh -2.58 -0.23 -5.09; Rh 1.46 2.14 -5.09; Rh 5.36 -1.92 -0.76; N 4.93 2.64 1.34; N 5.06 -2.40 1.34; Si -5.05 -1.01 2.65; Rh 2.78 -0.20 -5.10; Rh -1.24 -2.55 -5.09; Si 3.17 -2.64 4.13; N 5.18 0.08 2.71; Si 1.64 -4.96 2.64; Si 5.67 -0.72 1.26; Rh 1.45 -2.53 -5.09; Rh 4.02 -4.25 -0.49; Si 1.99 -0.20 5.55; Rh -5.16 2.82 -0.56; Rh -3.86 3.61 -2.80; Si 3.06 5.12 1.30; Rh -5.27 1.33 -2.88; N -6.03 -0.90 1.21; Rh 4.21 3.66 -2.90; N 2.70 1.41 5.55; Rh 5.53 1.29 -2.84; Si -1.08 -4.71 4.14; N 0.67 -4.89 4.11; Si -2.27 -2.27 5.58; Si 1.66 2.83 5.55; Rh -3.88 5.13 -0.71; Rh -1.19 -5.64 -2.95; Rh 1.48 -5.66 -2.86; Rh -6.53 0.47 -0.54; Si -2.33 5.54 2.68; N -4.27 2.84 4.13; Si -4.78 3.70 2.68; Rh 0.11 4.43 -5.05; Rh -3.93 2.12 -5.06; N 4.92 -2.44 4.11; N 4.92 2.47 4.13; N -4.03 0.38 5.59; Rh 4.17 2.12 -5.12; Rh -3.94 -2.54 -5.15; N -1.54 3.88 5.60; Rh 4.12 -2.52 -5.05; N -1.54 -3.88 5.60; Si 5.65 -0.83 4.13; Rh 0.12 -4.87 -5.10; Rh 5.48 -3.37 -2.94; Si -0.72 -0.02 7.05; N 2.69 -3.49 5.57; N -4.05 5.29 2.57; Rh -2.58 4.42 -5.01; Rh 2.80 4.46 -5.05; N -4.02 -2.47 5.57; Si 4.44 1.60 5.56; Si 3.16 5.11 4.14; Rh -5.26 -0.20 -5.06; Si 6.06 -3.88 1.28; N 4.95 -5.24 1.26; Rh -1.24 0.59 -7.24; N -6.04 -1.02 4.11; N -1.75 -1.45 7.02; N -1.76 1.40 7.05; Rh 1.42 0.57 -7.25; Rh 5.49 -0.21 -5.05; Rh 0.08 -1.77 -7.25; Rh 6.83 -1.03 -2.86; N 2.48 -1.07 6.99; Rh -2.59 -4.87 -5.08; N 2.69 4.26 5.59; Rh 2.80 -4.85 -5.03; Si -5.05 -1.05 5.56; Rh 4.15 -5.67 -2.86; N 0.70 2.84 7.01; Si 1.66 -4.92 5.55; N 5.18 0.00 5.59; Si -1.05 3.01 7.03; Rh 0.10 2.89 -7.35; Rh -2.58 -1.77 -7.30; Si -3.51 1.20 7.05; Rh -6.57 3.66 -2.77; Rh 6.85 -4.14 -0.83; Rh 2.78 -1.72 -7.36; N -6.49 3.97 2.77; Si -2.27 5.49 5.57; Si 3.21 -2.67 7.01; Si -4.73 3.68 5.57; Rh -2.56 2.91 -7.21; Si 5.96 -3.86 4.17; Rh -6.45 5.14 -0.49; Rh -3.94 0.60 -7.25; Rh 2.77 2.92 -7.24; N 4.92 -5.28 4.14; Rh 4.13 0.57 -7.25; Rh -7.88 2.76 -0.65; Rh -1.25 -4.09 -7.24; N 6.97 -3.88 2.75; Rh 1.42 -4.06 -7.28; N 0.27 -0.03 8.49; Rh -5.27 4.44 -5.02; Si -1.06 -4.74 7.04; N 0.70 -4.91 7.00; Rh -6.61 2.12 -5.05; Si -7.48 4.01 1.36; N -4.24 2.81 7.00; N -4.02 5.29 5.55; Si 2.02 -0.22 8.44; Rh 6.82 -2.53 -5.07; Rh 5.46 -4.89 -5.08; N 4.97 2.42 7.01; N 4.96 -2.48 7.05; N 2.73 1.39 8.47; Rh 1.42 5.24 -7.22; Si -2.24 -2.29 8.46; Rh -1.24 5.24 -7.28; Si 1.70 2.81 8.44; Si 5.66 -0.87 7.03; Rh -5.29 -1.71 -7.28; Rh 4.09 -4.03 -7.21; Rh 5.45 -1.73 -7.24; Si 3.21 5.09 7.03; Rh -3.99 -4.10 -7.29; Rh 8.19 -3.30 -2.89; N -6.02 -1.04 7.01; Rh 6.82 -5.68 -2.90; N -6.49 3.86 5.59; N -4.01 0.35 8.49; Si -7.49 3.89 4.18; N -1.52 3.85 8.47; Rh -5.29 2.88 -7.26; N -1.52 -3.89 8.50; N 2.73 -3.52 8.45; Rh 1.40 -1.05 -9.42; Si 4.48 1.57 8.44; Rh -1.26 -1.00 -9.55; N -3.99 -2.49 8.48; Rh -3.94 5.23 -7.16; Rh 0.07 1.35 -9.64; N 6.96 -3.90 5.60; Rh -6.61 0.59 -7.23; Rh -2.56 1.41 -9.38; Rh 2.75 1.38 -9.36; N 2.74 4.23 8.48; Si -5.03 -1.08 8.45; Si 1.69 -4.94 8.43; Si 8.69 -4.04 2.68; N 5.19 -0.04 8.49; Si -0.69 0.00 9.96; Si 6.00 -3.90 7.05; N -1.74 -1.39 9.86; N 4.98 -5.33 7.02; Rh -3.85 -0.86 -9.39; Rh 1.32 3.75 -9.42; N 2.54 -1.10 9.86; Rh 0.00 -3.37 -9.67; N -8.62 5.38 1.35; N 0.70 2.80 9.86; Rh -1.29 3.68 -9.50; N -1.76 1.37 10.03; Si -2.23 5.45 8.44; Rh -2.61 -3.43 -9.39; Si -4.70 3.66 8.44; Rh -7.95 4.42 -5.06; Si -1.05 2.98 9.92; Rh 2.77 -3.27 -9.50; N 9.13 -4.93 1.27; Rh 4.10 -0.92 -9.64; Rh -9.12 5.20 -0.74; Si -3.51 1.17 9.97; Rh 6.78 -4.08 -7.24; N -3.99 5.27 8.46; Rh 8.15 -4.87 -5.07; Rh -3.94 3.69 -9.32; Si 3.26 -2.71 9.92; N -8.53 5.32 4.13; Si -7.45 3.86 7.04; Rh 1.38 -5.62 -9.32; Rh 5.52 1.43 -9.42; Rh -1.29 -5.67 -9.38; N -4.17 2.77 9.85; N 0.69 -4.97 9.85; Rh -5.20 1.37 -9.67; Si -1.02 -4.74 9.97; Rh 4.06 3.70 -9.64; Rh -6.66 5.18 -7.23; Si 8.71 -4.07 5.57; N 9.18 -4.92 4.12; Rh -8.00 2.91 -7.36; Rh 5.38 -3.24 -9.38; N -6.45 3.84 8.46; N 5.00 2.44 9.86; N 0.34 0.04 -11.35; Rh 9.55 -5.63 -2.87; Si 2.08 -0.26 11.29; N 5.00 -2.52 10.03; Si 5.66 -0.91 9.96; Rh 4.09 -5.57 -9.32; N -6.05 -1.12 9.86; Si 3.27 5.05 9.96; N 2.75 1.38 11.25; N 7.00 -3.93 8.49; Si -2.18 -2.17 11.33; Si 1.66 2.77 11.29; Rh 6.81 -0.90 -9.55; N -1.51 3.91 11.24; N -1.35 -3.72 -11.35; N 2.68 -3.58 11.24; N -4.23 0.38 -11.35; N -3.97 -2.50 11.24; Rh -6.68 3.72 -9.50; N -8.48 5.28 7.05; N 5.00 -5.31 9.85; Si 4.50 1.62 11.29; Si 6.05 -3.94 9.97; N 2.80 4.13 -11.35; Si 1.69 -4.94 11.26; N 5.10 -0.04 -11.35; Si -5.15 -1.11 11.33; N 9.20 -4.95 7.01; Si -2.20 5.45 11.26; Si -4.69 3.63 11.26; Rh 7.98 -3.22 -9.39; Si 8.75 -4.11 8.46; Rh -9.32 5.21 -7.24; N -3.97 5.26 11.16; Si -7.41 3.86 9.92; Rh 6.72 -5.50 -9.67; N -6.37 3.80 11.24; N 7.10 -4.16 -11.35; N -8.44 5.28 10.03; N 9.31 -4.99 9.86; Rh 9.41 -5.60 -9.55; Si 8.85 -4.22 11.33"}, "run_times": ["relaxations with the learned potential PET-MAD, which propose the guest's sites, 4 runs (108 to 293 atoms): 90 to 1,844 s each on 16 vCPUs (AMD EPYC, Intel Xeon).", "r²SCAN relaxation, 4 runs (108 to 109 atoms): 141 to 184 s each on 8 vCPUs (AMD EPYC).", "r²SCAN single point, with a search for lower electronic states, in the DFT code (108 atoms): 40 s on one H100.", "r²SCAN single point, with a search for lower electronic states, in the DFT code, 2 runs (108 to 109 atoms): 706 to 1,497 s each on 16 vCPUs (Intel Xeon).", "PBEsol stresses of the perfect crystal, for its lattice, in the DFT code (1 atoms): 6 s on 16 vCPUs (AMD EPYC).", "PBEsol single point, with a search for lower electronic states, in the DFT code, 4 runs (109 to 294 atoms): 22 to 80 s each on one H100.", "PBEsol single point, with a search for lower electronic states, in the DFT code, 3 runs (108 to 293 atoms): 31 to 90 s each on one H200.", "RPBE stresses of the perfect crystal, for its lattice, in the DFT code (1 atoms): 5 s on 16 vCPUs (AMD EPYC).", "RPBE single point, with a search for lower electronic states, in the DFT code (109 atoms): 236 s on 16 vCPUs (AMD EPYC).", "RPBE single point, with a search for lower electronic states, in the DFT code, 4 runs (108 to 294 atoms): 22 to 92 s each on one H100.", "r²SCAN relaxation, 2 runs (293 atoms): 18 to 22 s each on one H200.", "r²SCAN relaxation, 8 runs (293 to 294 atoms): 258 to 2,183 s each on 16 vCPUs (AMD EPYC, Intel Xeon).", "r²SCAN single point, with a search for lower electronic states, in the DFT code, 2 runs (293 atoms): 122 to 388 s each on one H200.", "r²SCAN relaxation, 3 runs (293 to 294 atoms): 17 to 51 s each on one H100.", "r²SCAN single point, with a search for lower electronic states, in the DFT code, 11 runs (293 to 294 atoms): 1,824 to 15,570 s each on 32 vCPUs (AMD EPYC, AMD EPYC 9755, Intel Xeon).", "PBEsol single point, with a search for lower electronic states, in the DFT code (293 atoms): 891 s on 32 vCPUs (AMD EPYC).", "RPBE single point, with a search for lower electronic states, in the DFT code (293 atoms): 1,052 s on 32 vCPUs (AMD EPYC).", "RPBE single point, with a search for lower electronic states, in the DFT code, 2 runs (293 atoms): 57 to 95 s each on one H200.", "r²SCAN relaxation, 7 runs (293 to 294 atoms): 383 to 692 s each on 32 vCPUs (AMD EPYC, Intel Xeon)."]}